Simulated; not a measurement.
{"formula": "HgIn2ZrBr6", "space_group": "R3", "property": "effective masses", "method": {"name": "r²SCAN+rVV10 without spin–orbit coupling or phonons, as the bare bands' conductivity masses, averaged over each edge's carriers at 300 K", "program": "The DFT code and BoltzTraP2 26.3.1"}, "notes": ["A carrier's mass is the harmonic mean over directions.", "The distance to the next band is the least at one k-point, among the states within 0.1 eV of the edge.", "Spin–orbit coupling on its heavy atoms can change the masses markedly.", "Coordinates of k are in the reciprocal axes of the conventional cell.", "The remaining notes are on the crystal's structure and ground state.", "The gap of a halide in r²SCAN+rVV10 is typically 25 to 35% too narrow, by our tests."], "caution": "Some of these results are doubtful; see the notes after them.", "values": {"electron_mass_mₑ": 5.2, "electron_masses_by_direction_mₑ": {"in the ab plane": 6.4, "along c": 3.8}, "electron_density_of_states_mass_mₑ": 12, "effective_density_of_conduction_states_at_300_K_per_cm3": 1.1e+21, "conduction_bottom_at": "zone-boundary point k = (0.5, 0, 0.5)", "distance_to_the_next_conduction_band_eV": 0.0, "hole_mass_mₑ": 3.2, "hole_masses_by_direction_mₑ": {"in the ab plane": 3.1, "along c": 3.5}, "hole_density_of_states_mass_mₑ": 3.9, "effective_density_of_valence_states_at_300_K_per_cm3": 2e+20, "valence_top_at": "near k = (0, 0, 0.6)", "distance_to_the_next_valence_band_eV": 0.58}, "structure": {"cell": {"a": 7.42, "c": 23.278}, "sites": [["Hg", "3a", 0, 0, 0], ["In", "3a", 0, 0, 0.1415], ["In", "3a", 0, 0, 0.671], ["Zr", "3a", 0, 0, 0.5028], ["Br", "9b", 0.0827, 0.3221, 0.4393], ["Br", "9b", 0.0875, 0.7394, 0.237]], "relaxed_in": "r²SCAN+rVV10", "starting_structure": "a calculated one from the Alexandria database"}, "ground_state": {"method": "r²SCAN+rVV10", "program": "dft", "energy_above_hull_meV_per_atom": 93, "magnetic_order": "none"}, "notes_on_the_results": {"on_the_method": {"known_error": "We have no test on bands as narrow as its electrons' and holes', whose masses depend strongly on the functional, and whose real carriers often hop as small polarons."}}, "run_times": {"this_property": ["r²SCAN+rVV10 single point with band energies, 2 runs (10 atoms, 25 k-points): 7 s (bands at 1 k-point) and 74 s (bands at 35 k-points) on 4 vCPUs (Intel Xeon).", "r²SCAN+rVV10 single point with band energies, 4 runs (10 atoms, 25 k-points): from 13 s (bands at 73 k-points) to 43 s (bands at 320 k-points) on 16 vCPUs (Intel Xeon), summing to 1.8 min.", "BoltzTraP2, band interpolation and Boltzmann transport (10 atoms, 4 bands, 337 irreducible k-points): 6 s on 4 vCPUs (AMD EPYC).", "Together these used 35 vCPU-minutes."]}}